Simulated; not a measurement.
{"formula": "K2AgCaBr5", "space_group": "Cmc2_1", "property": "orbital make-up of the electronic states", "method": {"name": "r²SCAN+rVV10, with Löwdin's projections of the states", "program": "our DFT code", "known_error": "In our tests on 61 crystals, our DFT code and VASP agreed within 0.05 eV on a centre and 1 point on a share nine times in ten, but another choice of orbitals often changes a share by 10 to 60% of itself, and typically moves a centre by 0.1 eV, or by 0.3 for an early metal's d and 0.7 for a metal's p."}, "notes": ["Our DFT code projects the states on free atoms' orbitals, made orthogonal by Löwdin's method, and our own script averages over energy, so counts and shares are approximate.", "A shell's centre is the mean energy of the middle 80% of its filled states, over all its element's atoms, and its marks are the means around their 10% and 90% points. Its count includes its share of the bonds, so a formally empty shell has one too.", "Energies are from the valence-band top, and states are counted down to −12 eV, or −17 for K 3p and Br 4p. A shell may have gaps between its marks, so its centre is a mean and needn't be a level. Weight in a distant band can pull a mark far out, and the centre too.", "The shares of the highest filled and the lowest empty state are means over any states that are degenerate with them. Those within 0.3 eV can differ, since a flatter band nearby can outweigh that state.", "The empty d shell of Ca is projected on for the shares, and not for the counts.", "The d shell of Ca is wide enough to take in part of the neighbours' states, so its weight in the filled states can be too high.", "These states are calculated without spin–orbit coupling, which would split Br 4p.", "The remaining notes are on the crystal's structure and ground state.", "r²SCAN+rVV10 puts Cu's and Ag's filled d levels too high, so such a compound's gap is typically 1 to 2 eV too narrow, and can close."], "caution": "Some of these results are doubtful; see the notes after them.", "values": {"filled_shells": {"K 3p": {"electrons_per_atom": 6.0, "centre_eV": -12.77, "lower_mark_eV": -12.8, "upper_mark_eV": -12.7}, "Ag 4d": {"electrons_per_atom": 9.9, "centre_eV": -2.17, "lower_mark_eV": -3.5, "upper_mark_eV": -0.7}, "Br 4p": {"electrons_per_atom": 5.7, "centre_eV": -2.21, "lower_mark_eV": -3.4, "upper_mark_eV": -1.0}}, "shares_within_0.3_eV_of_the_valence_band_top_percent": {"Br 4p": 59, "Ag 4d": 39, "Ca 3d": 1, "the rest": 2}, "shares_within_0.3_eV_of_the_conduction_band_bottom_percent": {"Br 4p": 9, "Ca 3d": 1, "the rest": 89}, "shares_of_the_highest_filled_state_percent": {"Br 4p": 61, "Ag 4d": 38, "Ca 3d": 1, "the rest": 1}, "shares_of_the_lowest_empty_state_percent": {"Br 4p": 6, "Ca 3d": 1, "the rest": 92}}, "structure": {"cell": {"a": 4.329, "b": 18.586, "c": 13.65}, "sites": [["K", "4a", 0, 0.1088, 0], ["K", "4a", 0, 0.1293, 0.375], ["Ag", "4a", 0, 0.4762, 0.2333], ["Ca", "4a", 0, 0.2068, 0.6727], ["Br", "4a", 0, 0.055, 0.6303], ["Br", "4a", 0, 0.2851, 0.0289], ["Br", "4a", 0, 0.3059, 0.3154], ["Br", "4a", 0, 0.3609, 0.6844], ["Br", "4a", 0, 0.4953, 0.9184]], "relaxed_in": "r²SCAN+rVV10", "starting_structure": "a calculated one from the Alexandria database"}, "ground_state": {"method": "r²SCAN+rVV10", "program": "our DFT code", "energy_above_hull_meV_per_atom": 7, "magnetic_order": "none"}, "notes_on_the_results": {"notes": ["The highest energy at which K 3p holds most of the states is −12.60 eV, and the next band begins 8.45 eV above that.", "The rest of the states lies in shells that aren't named, such as most elements' outer s, or in no orbital, as between the atoms. At the conduction-band bottom it is so large that the named shells are a poor description. Most metals' empty p shells aren't projected on, so their neighbours' counts and shares take in part of that weight.", "The remaining notes are on the crystal's structure and ground state.", "The crystal's relaxation moved far from the starting structure."]}, "run_times": {"this_property": ["Our DFT code, r²SCAN+rVV10 single point with density of states, 2 runs (18 atoms, 108 k-points, 676-point k-mesh for the density of states): 2.5 to 4.0 min each on 16 vCPUs (Intel Xeon).", "Of these, the runs added for the analysis of the shells (methods run: r²SCAN+rVV10) used 64 vCPU-minutes.", "Of these, the runs added for the analysis of the band edges (methods run: r²SCAN+rVV10) used 40 vCPU-minutes.", "A calculation may also rest on runs that weren't added for it."]}}